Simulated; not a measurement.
{"formula": "NaAg2", "space_group": "Fd-3m", "property": "surface energy and work function", "of": {"face": "(1 0 0)", "terminations": ["Na, with 2 Ag at 0.99 Å beneath it as cut", "2 Ag, with Na at 0.99 Å beneath it as cut"]}, "method": {"name": "r²SCAN on a slab", "program": "dft", "known_error": "In our r²SCAN tests, work functions were 0.2 eV too low on average and up to 0.7 (37 faces of 16 crystals), and five elements' mean surface energies within 21% of measurement; compounds' are untested."}, "notes": ["The surface stress is rough: in our test on one face of a metal, it went from 0.8 to 1.9 N/m with the mesh and the thickness.", "The cut breaks 31.9 Na–Ag (3.28 Å), 12.8 Ag–Ag (2.80 Å) and 6.4 Na–Na (3.43 Å) bonds per nm², for the two new faces together.", "The slab's two sides differ, so its energy and stress are their means, and any pair of numbers is in the order of the terminations.", "The slab is bare and stoichiometric. A learned potential (PET-OMat) chose its cut and starting positions, from which r²SCAN relaxed it, with its middle held. A reconstruction may have been missed, and no other thickness was tried."], "caution": "The crystal's structure or ground state is in some doubt; see the notes after the results.", "structure": {"origin_choice": 2, "cell": {"a": 7.916}, "sites": [["Na", "8a", 0.125, 0.125, 0.125], ["Ag", "16d", 0.5, 0.5, 0.5]], "relaxed_in": "r²SCAN", "starting_structure": "a measured one from the Crystallography Open Database", "slab": {"atoms": 24, "thickness_A": 15.8, "surface_cell": {"a": 5.6, "b": 5.6, "gamma": 90.0}}}, "values": {"mean_surface_energy_J_per_m2": 0.7, "work_function_eV": [2.82, 3.83], "mean_tensile_surface_stress_averaged_over_directions_N_per_m": 0.5, "outer_atoms_move_out_from_slab_middle_A": [{"Na": -0.04}, {"Ag": -0.11}]}, "ground_state": {"method": "r²SCAN", "program": "dft", "energy_above_hull_meV_per_atom": 0, "magnetic_order": "none"}, "notes_on_the_results": {"notes": ["Another cut of this face gives 0.69 J/m².", "The remaining notes are on the crystal's structure and ground state.", "Learned potentials relaxed some other structures of this formula and put them higher, and DFT didn't calculate them, so one may still be lower."]}, "run_times": {"this_property": ["The learned potential PET-OMat, first guess at the structure, which DFT may not use (6 atoms): 8 s on 4 vCPUs (Intel Xeon).", "The learned potential PET-OMat, screening and relaxations of candidate slabs, 3 runs (at most 112 atoms): from 38 s (1 face) to 1.9 min (7 faces) on 16 vCPUs (AMD EPYC), summing to 3.2 min.", "r²SCAN relaxation in a fixed cell, 6 runs (cell with vacuum): from 19 s (18 atoms, 49 k-points, 4 steps) to 70 s (48 atoms, 28 k-points, 3 steps) on 16 vCPUs (AMD EPYC), summing to 3.9 min.", "r²SCAN single point, 8 runs: from 15 s (18 atoms, 100 k-points, cell with vacuum) to 79 s (36 atoms, 60 k-points, cell with vacuum) on 16 vCPUs (AMD EPYC), summing to 6.2 min.", "r²SCAN single point, 3 runs (6 atoms): from 37 s (1,500 k-points) to 67 s (1,680 k-points) on 4 vCPUs (AMD EPYC), summing to 2.4 min.", "Together these used 3.7 vCPU-hours.", "These runs were for 6 cuts of its faces together."]}}